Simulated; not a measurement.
{"formula": "Ba2AuIn", "space_group": "P4/mmm", "property": "electric field gradients and quadrupole couplings", "method": {"name": "r²SCAN", "program": "dft", "known_error": "These runs use's own PAW data, which differ from the ground state's."}, "notes": ["The gradients are for atoms at rest. Vzz is the tensor's principal value of largest size. A coupling is the size of eQVzz/h, for the isotope's tabulated quadrupole moment Q (Stone, IAEA, INDC(NDS)-0833, 2021).", "Spin–orbit coupling is left out, which can move the gradients at and beside Au and In. In our tests it moved some heavy elements' by next to nothing, and Bi's in Bi₂Se₃ by over half."], "caution": "Some of these results are doubtful; see the notes after them.", "values": {"sites": {"Ba": {"Vzz_1e21_V_per_m2": -1.09, "asymmetry": 0.0, "isotope": "137Ba", "quadrupole_coupling_size_MHz": 6.23, "highest_NQR_line_MHz": 3.12}, "Au": {"Vzz_1e21_V_per_m2": -4.75, "asymmetry": 0.0, "Vzz_axis": "along c", "isotope": "197Au", "quadrupole_coupling_size_MHz": 62.8, "highest_NQR_line_MHz": 31.4}, "In": {"Vzz_1e21_V_per_m2": -13.0, "asymmetry": 0.0, "isotope": "115In", "quadrupole_coupling_size_MHz": 242, "highest_NQR_line_MHz": 40.3}}}, "structure": {"cell": {"a": 4.013, "c": 8.712}, "sites": [["Ba", "2g", 0, 0, 0.2297], ["Au", "1c", 0.5, 0.5, 0], ["In", "1d", 0.5, 0.5, 0.5]], "relaxed_in": "r²SCAN", "starting_structure": "a calculated one from the Alexandria database"}, "ground_state": {"method": "r²SCAN", "program": "dft", "energy_above_hull_meV_per_atom": 55, "magnetic_order": "none"}, "notes_on_the_results": {"notes": ["By Löwdin's projections in the DFT code, Au's d orbitals hold 9.73 electrons, and dxy + dx²−y² − (dxz + dyz)/2 − dz² is 0.00, with z along the axis of Vzz. These counts move charge from anions to cations, so they compare only between sites with like neighbours, and to about 0.03 electron. A positive imbalance makes Vzz more positive, but uneven p orbitals, which aren't counted, often outweigh it.", "The gradient at Au is less sure than the known error says. Those of linear gold(I) were 11 to 38% too small, and those of square-planar gold(III) up to 1.9 mm/s off, most of all where the measured one is near zero.", "At Ba and In, a coarser mesh of k-points may change the gradient by up to a quarter, or by 0.04 × 10²¹ V/m² where it is small."]}, "run_times": {"this_property": ["r²SCAN single point with electric field gradients (4 atoms, 7,056 k-points): 36 s on 4 vCPUs (Intel Xeon).", "r²SCAN single point with electric field gradients on a coarser k-mesh as a check (4 atoms, 2,800 k-points): 45 s on 4 vCPUs (Intel Xeon).", "r²SCAN single point (4 atoms, 1,440 k-points): 22 s on 4 vCPUs (AMD EPYC).", "Together these used 6.9 vCPU-minutes."]}}